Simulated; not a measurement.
{"formula": "In3AsTe3", "space_group": "Cm", "property": "surface energy and band edges", "of": {"face": "(0 0 1)", "terminations": ["Te, with In at 0.77 Å beneath it as cut", "Te, with In at 1.55 Å beneath it as cut"]}, "method": {"name": "r²SCAN+rVV10 on a slab", "program": "dft"}, "notes": ["The cut breaks 3.2 In–Te (2.87 Å) bonds per nm², for the two new faces together.", "The slab's two sides differ, so its energy and stress are their means, and any pair of numbers is in the order of the terminations.", "The slab is bare and stoichiometric. A learned potential (PET-OMat) chose its cut.", "The values leave out spin–orbit coupling.", "The remaining notes are on the crystal's structure and ground state.", "The ground state's two gaps alone don't show whether spin–orbit coupling has inverted the bands."], "caution": "Some of these results are doubtful; see the notes after them.", "values": {"mean_surface_energy_J_per_m2": null, "ionisation_energy_eV": null, "electron_affinity_eV": null}, "structure": {"cell": {"a": 14.467, "b": 4.343, "c": 7.574, "beta": 99.51}, "sites": [["In", "2a", 0, 0, 0], ["In", "2a", 0.2426, 0, 0.774], ["In", "2a", 0.4942, 0, 0.5207], ["As", "2a", 0.4293, 0, 0.8245], ["Te", "2a", 0.1902, 0, 0.1027], ["Te", "2a", 0.6894, 0, 0.5347], ["Te", "2a", 0.9116, 0, 0.3126]], "relaxed_in": "r²SCAN+rVV10", "starting_structure": "a calculated one, made by putting other elements into a structure from the Materials Project or the Crystallography Open Database and relaxing it with the learned potential PET-OMat", "slab": {"atoms": 21, "thickness_A": 22.4, "surface_cell": {"a": 4.34, "b": 7.55, "gamma": 106.7}}}, "ground_state": {"method": "r²SCAN+rVV10", "program": "dft", "energy_above_hull_meV_per_atom": 9, "magnetic_order": "none"}, "notes_on_the_results": {"notes": ["As cut, the slab seems to have an electric field inside, from a polar cut or from charge that passes between its sides, and it wasn't relaxed. Another termination of this face needn't have one. Such a field tilts a slab's levels, and makes its energy depend on its thickness. So its figures are unreliable, and none is given as a value.", "The remaining notes are on the crystal's structure and ground state.", "In r²SCAN+rVV10, a gap as narrow as this crystal's is often half the real one, or less."], "on_the_method": {"known_error": "None applies, since it gives no value."}}, "run_times": {"this_property": ["The learned potential PET-OMat, first guess at the structure, which DFT may not use (7 atoms): 15 s on 4 vCPUs (AMD EPYC).", "The learned potential PET-OMat, screening and relaxations of candidate slabs, 4 runs (at most 128 atoms): from 56 s (1 face) to 4.3 min (14 faces) on 16 vCPUs, summing to 7.2 min.", "r²SCAN+rVV10 single point, 26 runs: from 15 s (14 atoms, 80 k-points) to 8.9 min (84 atoms, 32 k-points, cell with vacuum) on 16 vCPUs, summing to 54 min.", "r²SCAN+rVV10 single point, 5 runs (7 atoms): from 27 s (126 k-points) to 2.2 min (936 k-points) on 4 vCPUs, summing to 4.1 min.", "r²SCAN+rVV10 relaxation in a fixed cell, 8 runs (cell with vacuum): from 59 s (21 atoms, 18 k-points, 5 steps) to 9.9 min (42 atoms, 25 k-points, 16 steps) on 16 vCPUs (AMD EPYC), summing to 26 min.", "r²SCAN+rVV10 single point with band energies, 2 runs (cell with vacuum): 3.0 min (28 atoms, 78 k-points, bands at 24 k-points) and 4.7 min (42 atoms, 56 k-points, bands at 20 k-points) on 16 vCPUs (AMD EPYC).", "r²SCAN+rVV10 single point with band energies, 2 runs (7 atoms, bands at 1 k-point): 12 s (72 k-points) and 16 s (80 k-points) on 4 vCPUs (AMD EPYC).", "HSE06 single point with band energies, 2 runs (7 atoms, 72 k-points): 30 s (bands at 5 k-points) and 32 s (bands at 1 k-point) on 16 vCPUs (AMD EPYC).", "HSE06 single point, 2 runs (cell with vacuum): 21 min (21 atoms, 15 k-points) and 24 min (28 atoms, 9 k-points) on 16 vCPUs (AMD EPYC).", "Together these used 38 vCPU-hours.", "These runs were for 6 cuts of its faces together."]}}